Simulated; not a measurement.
{"formula": "TcC4H6S4", "space_group": "C2/m", "property": "spin–orbit splittings at the band edges", "method": {"name": "r²SCAN with spin–orbit coupling", "program": "dft", "known_error": "In our tests on 11 semiconductors with no atom heavier than tellurium, r²SCAN's split-off energies were typically 5% under the measured ones (in Carrier and Wei, arXiv:cond-mat/0403409), while its gaps are usually too narrow, and its spin splittings have had only one test against measurement (Sakano et al., arXiv:1205.3005)."}, "notes": ["The bands, and so the gap, were made self-consistent with spin–orbit coupling, with no atom moved.", "The crystal has an inversion, which with time reversal keeps every level twofold, so no band's spins are split.", "Coordinates of k are in the reciprocal axes of the conventional cell."], "caution": "The crystal's structure or ground state is in some doubt; see the notes after the results.", "values": {"r²SCAN_gap_without_the_coupling_eV": 1.72, "r²SCAN_gap_with_the_coupling_eV": 1.72, "valence_top_at": "zone-boundary point k = (0.5, 0.5, −0.5)", "conduction_bottom_at": "near k = (0.83, 0, −0.42)", "valence_spin_splitting_meV": 0, "valence_spin_splitting_coefficient_α_eV_Å": 0, "conduction_spin_splitting_meV": 0, "conduction_spin_splitting_coefficient_α_eV_Å": 0}, "structure": {"cell": {"a": 14.106, "b": 7.622, "c": 8.957, "beta": 126.62}, "sites": [["Tc", "4i", 0.1008, 0, 0.162], ["C", "4i", 0.3213, 0, 0.6089], ["C", "4i", 0.3791, 0, 0.5313], ["C", "8j", 0.123, 0.099, 0.8091], ["H", "4i", 0.3667, 0, 0.7583], ["H", "4i", 0.4749, 0, 0.6139], ["H", "8j", 0.0714, 0.1532, 0.6687], ["H", "8j", 0.2121, 0.1524, 0.8842], ["S", "4i", 0.1702, 0, 0.4691], ["S", "4i", 0.2996, 0, 0.2933], ["S", "8j", 0.0576, 0.1914, 0.9177]], "relaxed_in": "r²SCAN+rVV10", "starting_structure": "a measured one from the Crystallography Open Database"}, "ground_state": {"method": "r²SCAN+rVV10", "program": "dft", "energy_above_hull_meV_per_atom": 132, "magnetic_order": "none"}, "notes_on_the_results": {"notes": ["Without the coupling, neither edge is a threefold level that lies clear of the other bands, so no split-off energy is given.", "The remaining notes are on the crystal's structure and ground state.", "Its volume ends 8% smaller and its cell's b ends 8% shorter than in the measured structure from which it began. The calculation leaves out thermal and zero-point expansion.", "In our tests on crystals of molecules, so narrow a gap in r²SCAN+rVV10 was typically 25 to 40% narrower than HSE06's."]}, "run_times": {"this_property": ["r²SCAN single point (30 atoms, 3×3×3 k-mesh): 8 s on 4 vCPUs (AMD EPYC).", "r²SCAN single point (30 atoms, 120 k-points): 11 s on 16 vCPUs (AMD EPYC).", "r²SCAN single point with band energies, 3 runs (30 atoms, 3×3×3 k-mesh): from 4 s (bands at 15 k-points) to 13 s (bands at 74 k-points) on 16 vCPUs (AMD EPYC), summing to 27 s.", "r²SCAN+SOC single point with band energies (30 atoms, 3×3×3 k-mesh, with a search for the band edges over many further k-points): 17 s on 16 vCPUs (AMD EPYC).", "Together these used 15 vCPU-minutes."]}}